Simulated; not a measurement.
{"formula": "La5Ru2Au2", "space_group": "Cmce", "property": "Bader charges", "method": {"name": "r²SCAN, with Bader's analysis of the density", "program": "our DFT code", "known_error": "In our tests on over 100 crystals, our DFT code's and VASP's mean charges of an element differed by 0.01 e in the median, and by about 0.3 e at most, in perchlorates, where our DFT code's match a calculation with all the electrons."}, "notes": ["Sites are numbered by element in the order of the structure's list, and are given only where an element's atoms differ by 0.05 e or more.", "A Bader charge is not an oxidation state: in a salt it's usually smaller, and in an alloy it also counts how the atoms share the space.", "Our own script averages the atoms' charges, and gives any maximum of the density on a bond between two like atoms of a non-metal or metalloid to those atoms.", "Electrons between the atoms, as in an electride, count as an atom's unless the density has a maximum there.", "The values leave out spin–orbit coupling."], "values": {"mean_charges_e": {"La": 1.23, "Ru": -1.62, "Au": -1.44}, "charges_of_unlike_sites_e": {"La1": 1.03, "La2": 1.27}, "mean_basin_volumes_Å3": {"La": 23.4, "Ru": 27.2, "Au": 34.7}}, "structure": {"cell": {"a": 15.43, "b": 7.943, "c": 7.866}, "sites": [["La", "4a", 0, 0, 0], ["La", "16g", 0.1251, 0.1727, 0.3304], ["Ru", "8f", 0, 0.1422, 0.6409], ["Au", "8d", 0.2111, 0, 0]], "relaxed_in": "r²SCAN", "starting_structure": "a calculated one from the Alexandria database"}, "ground_state": {"method": "r²SCAN", "program": "our DFT code", "energy_above_hull_meV_per_atom": 30, "magnetic_order": "none"}, "run_times": {"this_property": ["Our DFT code, r²SCAN single point with Bader charges (18 atoms, 200 k-points): 21 s on 16 vCPUs (AMD EPYC)."]}}